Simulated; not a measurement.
{"material": "Al0.67Sc0.33N with Y on 12.5% of the cation sites, stress-free", "wanted": "its permittivity, stiffness and piezoelectric constants", "series": ["Wurtzites with 6 Y on cation sites, in a cell of 48 formula units, stress-free: the host changes", "Al0.67Sc0.33N with 6 X on cation sites, in a cell of 48 formula units, stress-free: the element X changes", "Al0.67Sc0.33N with n Y on cation sites, in a cell of 48 formula units, stress-free: the number n changes"], "method": "Plane-wave PAW DFT in our DFT code, at 0 K, in a neutral periodic cell of 48 formula units, Al26Sc16Y6N48, with a smooth cutoff centred at 570 eV (510 in HSE06). Structures were searched with the learned potential PET-MAD, and relaxed on the forces of r²SCAN+rVV10. The cations are in one fixed quasi-random arrangement. The cell's a and c are relaxed, and it keeps its hexagonal shape. Values in r²SCAN, PBEsol, LDA and HSE06 are each relaxed again in that functional, on its own lattice. Gaps are between the last filled and the first empty level on four k-points that include Γ, after a search for lower electronic states. Optical permittivities and Born charges are by perturbation theory, on k-points that our DFT code refines. The ions' harmonic response, the stiffness and the Berry phases are by finite differences on the k-point (¼, ¼, ¼), and in HSE06 on those four points.", "definitions": "Permittivities are relative and at fixed strain, stiffnesses are at fixed field, and piezoelectric constants are the proper ones. All are those of one domain, with no part from moving walls, hopping defects or a change of phase. Axis 3 is c, from a cation to the anion that it bonds along c, and the tensors are averaged about it. d33f = e33/C33 and e31f = e31 − e33·C13/C33 are a clamped film's, kt² = e33²/(e33² + ε₀·ε33·C33), and the sound speed is the longitudinal one at open circuit. The effective polar frequency is that at which one vibration with all the Born charges' strength would give the ions' part of the permittivity. The shifts are means along axis 3, for a field or a strain along it, and linearity is tested only there. Coordinations are Hoppe's effective ones.", "known_errors": ["Mean errors of r²SCAN+rVV10 against measurements at room temperature, with marks that were set beforehand: undoped wurtzites' stiffness, 5% on 15 values (mark 10%); undoped wurtzites' piezoelectric constants, 17% on 6 values (mark 20%); undoped wurtzites' static permittivity, 8% on 5 values (mark 15%); AlScN's stiffness, 5% on 14 values (mark 10%) and 8% on 6 changes with doping (mark 50%); AlScN's piezoelectric constants e, 10% on 11 values (mark 20%) and 22% on 2 changes with doping (mark 50%); AlScN's piezoelectric constants d, 13% on 7 values (mark 30%); d33 in wurtzite alloys other than AlScN, 57% on 4 values (mark 30%), which misses; their gain in d33, 37% on 6 changes with doping (mark 50%); AlN alloys' coupling, 36% on 7 values (mark 30%) and 65% on 2 changes with doping (mark 50%), which misses; AlN alloys' sound speed, 6% on 5 values (mark 7%) and 20% on 3 changes with doping (mark 50%); AlN alloys' static permittivity, 19% on 8 values (mark 20%); wurtzites' optical permittivity, 12% on 11 values (mark 10%) and 37% on 5 changes with doping (mark 50%), which misses.", "For AlN and its alloys alone, the sizes were off by these amounts: static permittivity −35 to +15% (9 values); constants e −13 to +24% (14 values); constants d −22 to +28% (9 values); coupling −4 to +94% (7 values); stiffness −16 to +14% (19 values); optical permittivity −6 to −3% (3 values).", "Most alloys' measured values are films' or resonators', and laboratories differ by up to about half, so that error may not all be the method's. Strained films, GaN's piezoelectric constants and hosts other than AlN, GaN and ZnO weren't checked against measurements.", "Against denser k-meshes, in three alloys, the semilocal permittivities, stiffnesses and e33 moved by 0.2% at most, and the shears' e by under 2%.", "In 8 polar cells VASP, along our DFT code's patterns of shifts, differed on average by 12.6% in the ions' part of ε33, 1.2% in e33 and 0.3% in C33.", "In 12 nitride alloys, the standard deviation between two or three quasi-random arrangements was 0 to 8% in e33, 1 to 12% in d33f and 0 to 5% in ε33."], "phases": {"wurtzite": {"static_permittivity_33": {"r²SCAN+rVV10": 15.14, "r²SCAN": 15.06, "PBEsol": 16.39, "LDA": 16.23, "HSE06": 14.96}, "static_permittivity_11": {"r²SCAN+rVV10": 10.4, "r²SCAN": 10.45, "PBEsol": 10.98, "LDA": 10.79, "HSE06": 10.14}, "optical_permittivity_33": {"r²SCAN+rVV10": 5.52, "r²SCAN": 5.49, "PBEsol": 6.09, "LDA": 6.05, "HSE06": 5.21}, "optical_permittivity_11": {"r²SCAN+rVV10": 5.31, "r²SCAN": 5.28, "PBEsol": 5.79, "LDA": 5.77, "HSE06": 5.0}, "e33_C_per_m2": {"r²SCAN+rVV10": 2.82, "r²SCAN": 2.7, "PBEsol": 3.03, "LDA": 3.19, "HSE06": 2.83}, "e31_C_per_m2": {"r²SCAN+rVV10": -0.8, "r²SCAN": -0.76, "PBEsol": -0.83, "LDA": -0.88, "HSE06": -0.78}, "e15_C_per_m2": {"r²SCAN+rVV10": -0.24, "r²SCAN": -0.23, "PBEsol": -0.24, "LDA": -0.25, "HSE06": -0.23}, "d33_pm_per_V": {"r²SCAN+rVV10": 33.1, "r²SCAN": 30.3, "PBEsol": 45.2, "LDA": 48.4, "HSE06": 33.8}, "d31_pm_per_V": {"r²SCAN+rVV10": -12.3, "r²SCAN": -11.3, "PBEsol": -16.5, "LDA": -17.6, "HSE06": -12.5}, "d15_pm_per_V": {"r²SCAN+rVV10": -2.5, "r²SCAN": -2.4, "PBEsol": -2.5, "LDA": -2.5, "HSE06": -2.3}, "d33f_pm_per_V": {"r²SCAN+rVV10": 15.47, "r²SCAN": 14.67, "PBEsol": 18.82, "LDA": 19.22, "HSE06": 15.74}, "e31f_C_per_m2": {"r²SCAN+rVV10": -2.82, "r²SCAN": -2.63, "PBEsol": -3.25, "LDA": -3.51, "HSE06": -2.84}, "thickness_coupling_kt2_percent": {"r²SCAN+rVV10": 24.6, "r²SCAN": 22.9, "PBEsol": 28.2, "LDA": 29.9, "HSE06": 25.2}, "C33_GPa": {"r²SCAN+rVV10": 182, "r²SCAN": 184, "PBEsol": 161, "LDA": 166, "HSE06": 180}, "C11_GPa": {"r²SCAN+rVV10": 265, "r²SCAN": 264, "PBEsol": 254, "LDA": 266, "HSE06": 269}, "C12_GPa": {"r²SCAN+rVV10": 151, "r²SCAN": 146, "PBEsol": 149, "LDA": 160, "HSE06": 148}, "C13_GPa": {"r²SCAN+rVV10": 130, "r²SCAN": 128, "PBEsol": 129, "LDA": 137, "HSE06": 130}, "C44_GPa": {"r²SCAN+rVV10": 98, "r²SCAN": 97, "PBEsol": 94, "LDA": 99, "HSE06": 100}, "sound_speed_along_c_km_per_s": {"r²SCAN+rVV10": 8.08, "r²SCAN": 8.06, "PBEsol": 7.77, "LDA": 7.88, "HSE06": 8.07}, "gap_eV": {"r²SCAN+rVV10": 3.39, "r²SCAN": 3.42, "PBEsol": 2.91, "LDA": 2.84, "HSE06": 4.26}, "lattice_constants_A": {"r²SCAN+rVV10": [3.368, 5.0], "r²SCAN": [3.369, 5.027], "PBEsol": [3.374, 4.963], "LDA": [3.352, 4.902], "HSE06": [3.368, 5.003]}, "what_explains_them_in_r²SCAN+rVV10": {"c_over_a": 1.485, "mean_u": 0.4056, "least_and_most_buckling_of_a_column_A": [0.23, 0.63], "volume_per_cation_site_A3": 24.56, "density_g_per_cm3": 3.7, "by_element": {"Al": {"coordination": 3.9, "bond_A": 1.916, "bader_charge_e": 2.49, "born_charge_11_33_e": [2.68, 2.74], "shift_against_N_pm_per_MV_per_cm": 0.31, "shift_against_N_pm_per_percent_of_strain": 1.18}, "Sc": {"coordination": 4.0, "bond_A": 2.098, "bader_charge_e": 1.88, "born_charge_11_33_e": [3.02, 3.32], "shift_against_N_pm_per_MV_per_cm": 0.53, "shift_against_N_pm_per_percent_of_strain": 2.21}, "Y": {"coordination": 4.2, "bond_A": 2.232, "bader_charge_e": 1.97, "born_charge_11_33_e": [3.19, 3.42], "shift_against_N_pm_per_MV_per_cm": 0.56, "shift_against_N_pm_per_percent_of_strain": 2.26}, "N": {"coordination": 3.7, "bond_A": 1.983, "bader_charge_e": -2.22, "born_charge_11_33_e": [-2.86, -3.02]}}, "largest_shear_stress_that_the_held_shape_leaves_GPa": 0.6, "effective_polar_frequency_11_33_per_cm": [566, 434], "ions'_part_of_the_permittivity_33": {"linear": 9.62, "between fields of ±1 MV/cm": 9.6}, "with_the_ions_clamped": {"e33_C_per_m2": -0.48, "C33_GPa": 337}, "ions'_part_of_e33_C_per_m2": {"linear": 3.3, "between strains of ±0.5%": 3.3}}}}, "changes": {"from": "AlN with Sc on 33.3% of the cation sites, stress-free", "the wurtzite phase's static permittivity along c": {"r²SCAN+rVV10": 2.21, "r²SCAN": 2.17, "PBEsol": 2.48, "LDA": 2.47, "HSE06": 2.18, "methods_agree_on_the_sign": "yes"}, "the wurtzite phase's e33, in C/m²": {"r²SCAN+rVV10": 0.3, "r²SCAN": 0.29, "PBEsol": 0.34, "LDA": 0.34, "HSE06": 0.3, "methods_agree_on_the_sign": "yes"}, "the wurtzite phase's d33 with its plane clamped, in pm/V": {"r²SCAN+rVV10": 3.41, "r²SCAN": 3.35, "PBEsol": 4.3, "LDA": 3.93, "HSE06": 3.57, "methods_agree_on_the_sign": "yes"}, "the wurtzite phase's thickness coupling kt², in %": {"r²SCAN+rVV10": 3.6, "r²SCAN": 3.6, "PBEsol": 4.2, "LDA": 3.5, "HSE06": 3.8, "methods_agree_on_the_sign": "yes"}, "the wurtzite phase's C33, in GPa": {"r²SCAN+rVV10": -27, "r²SCAN": -29, "PBEsol": -24, "LDA": -21, "HSE06": -28, "methods_agree_on_the_sign": "yes"}}, "r²SCAN+rVV10_structure_of_the_wurtzite_phase": {"cell_A": [[10.104, 0.0, 0.0], [0.0, 11.667, 0.0], [0.0, 0.0, 10.001]], "fractional_positions": {"Al": "0.9996 0.0080 0.0052; 0.1664 0.2373 0.0161; 0.9890 0.1538 0.2499; 0.9877 0.0060 0.5032; 0.9971 0.1534 0.7587; 0.1579 0.9290 0.2564; 0.0032 0.5068 0.5103; 0.9950 0.6750 0.7659; 0.1591 0.9234 0.7539; 0.3454 0.1624 0.2618; 0.5097 0.4048 0.2675; 0.5150 0.2419 0.5056; 0.3423 0.4976 0.0216; 0.4963 0.7578 0.0020; 0.5110 0.9221 0.2583; 0.5056 0.7535 0.5039; 0.5030 0.9141 0.7475; 0.8371 0.2377 0.0046; 0.6656 0.1621 0.2560; 0.6700 0.0044 0.5055; 0.8274 0.2316 0.5045; 0.6738 0.1564 0.7514; 0.8274 0.9317 0.2553; 0.6653 0.5009 0.5051; 0.6649 0.6794 0.7618; 0.8368 0.9264 0.7561", "Sc": "0.1704 0.4096 0.2334; 0.0004 0.4900 0.9964; 0.1681 0.7601 0.9823; 0.1580 0.7605 0.5114; 0.3288 0.9970 0.0096; 0.4965 0.2496 0.9944; 0.3402 0.9895 0.4822; 0.3339 0.1534 0.7403; 0.5011 0.4163 0.7255; 0.3371 0.6843 0.2399; 0.3402 0.5112 0.4740; 0.3440 0.6745 0.7474; 0.6639 0.0030 0.9933; 0.8306 0.4008 0.2592; 0.8277 0.7680 0.9884; 0.6548 0.6673 0.2401", "Y": "0.1590 0.2431 0.4814; 0.1802 0.4137 0.7581; 0.9976 0.6737 0.2365; 0.8365 0.4043 0.7277; 0.6623 0.4961 0.9873; 0.8171 0.7565 0.5041", "N": "0.9955 0.9994 0.1944; 0.1671 0.2252 0.2144; 0.9729 0.1560 0.4356; 0.1568 0.4313 0.4506; 0.9982 0.9973 0.6946; 0.1519 0.2310 0.7031; 0.0027 0.1663 0.9532; 0.1842 0.4046 0.9943; 0.9933 0.4878 0.1985; 0.1738 0.7786 0.1917; 0.9986 0.6603 0.4593; 0.1437 0.9309 0.4443; 0.0074 0.5219 0.7071; 0.1542 0.7600 0.7279; 0.9949 0.6669 0.9619; 0.1521 0.9343 0.9417; 0.3384 0.0008 0.2275; 0.5026 0.2467 0.2088; 0.3598 0.1652 0.4538; 0.5180 0.4029 0.4625; 0.3324 0.9782 0.6960; 0.5181 0.2360 0.6971; 0.3220 0.1650 0.9519; 0.4737 0.4159 0.9337; 0.3565 0.4973 0.2190; 0.4999 0.7740 0.1885; 0.3390 0.6939 0.4554; 0.5272 0.9091 0.4471; 0.3424 0.5129 0.6780; 0.5196 0.7602 0.6925; 0.3447 0.6579 0.9669; 0.4926 0.9087 0.9362; 0.6627 0.0066 0.2028; 0.8294 0.2280 0.1946; 0.6672 0.1630 0.4474; 0.8342 0.4114 0.4791; 0.6667 0.9962 0.7017; 0.8364 0.2141 0.6905; 0.6764 0.1722 0.9397; 0.8417 0.3914 0.9522; 0.6593 0.4860 0.2096; 0.8157 0.7748 0.2071; 0.6405 0.6520 0.4458; 0.8294 0.9391 0.4453; 0.6643 0.5232 0.7039; 0.8324 0.7595 0.7343; 0.6518 0.6835 0.9521; 0.8450 0.9390 0.9422"}}, "run_times": ["one phase's search with PET-MAD, and its r²SCAN+rVV10 relaxations in our DFT code, 2 runs (96 atoms): 147 to 224 s each on 8 vCPUs (AMD EPYC).", "r²SCAN+rVV10 relaxations and responses to fields and strains, for 1 phase, in our DFT code (96 atoms): 1,044 s on 16 vCPUs (AMD EPYC).", "the phases relaxed again in r²SCAN, in our DFT code, with steps from PET-MAD (96 atoms): 60 s on 8 vCPUs (AMD EPYC).", "r²SCAN relaxations and responses to fields and strains, for 1 phase, in our DFT code (96 atoms): 624 s on 16 vCPUs (AMD EPYC).", "the phases relaxed again in PBEsol, in our DFT code, with steps from PET-MAD (96 atoms): 64 s on 8 vCPUs (AMD EPYC).", "PBEsol relaxations and responses to fields and strains, for 1 phase, in our DFT code (96 atoms): 393 s on 16 vCPUs (AMD EPYC).", "the phases relaxed again in LDA, in our DFT code, with steps from PET-MAD (96 atoms): 66 s on 8 vCPUs (AMD EPYC).", "LDA relaxations and responses to fields and strains, for 1 phase, in our DFT code (96 atoms): 339 s on 16 vCPUs (AMD EPYC).", "HSE06 relaxations and responses to fields and strains, for 1 phase, in our DFT code (96 atoms): 144 s on one H200."]}